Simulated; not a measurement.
{"formula": "Sr2AgAl3Ge4", "space_group": "P-4m2", "property": "Bader charges", "method": {"name": "r²SCAN, with Bader's analysis of the density", "program": "our DFT code", "known_error": "In our tests on over 100 crystals, our DFT code's and VASP's mean charges of an element differed by 0.01 e in the median, and by about 0.3 e at most, in perchlorates, where our DFT code's match a calculation with all the electrons."}, "notes": ["Sites are numbered by element in the order of the structure's list, and are given only where an element's atoms differ by 0.05 e or more.", "A Bader charge is not an oxidation state: in a salt it's usually smaller, and in an alloy it also counts how the atoms share the space.", "Our own script averages the atoms' charges, and gives any maximum of the density on a bond between two like atoms of a non-metal or metalloid to those atoms.", "Electrons between the atoms, as in an electride, count as an atom's unless the density has a maximum there."], "structure": {"cell": {"a": 4.587, "c": 10.28}, "sites": [["Sr", "2g", 0, 0.5, 0.2544], ["Ag", "1a", 0, 0, 0], ["Al", "1b", 0.5, 0.5, 0], ["Al", "2g", 0, 0.5, 0.6184], ["Ge", "1c", 0.5, 0.5, 0.5], ["Ge", "1d", 0, 0, 0.5], ["Ge", "2g", 0, 0.5, 0.8621]], "relaxed_in": "r²SCAN", "starting_structure": "a calculated one from the Alexandria database"}, "values": {"mean_charges_e": {"Sr": 1.4, "Ag": -0.34, "Al": 1.43, "Ge": -1.69}, "charges_of_unlike_sites_e": {"Al1": 1.24, "Al2": 1.53}, "mean_basin_volumes_Å3": {"Sr": 19.4, "Ag": 22.3, "Al": 11.1, "Ge": 30.5}}, "ground_state": {"method": "r²SCAN", "program": "our DFT code", "energy_above_hull_meV_per_atom": 96, "magnetic_order": "none"}, "run_times": {"this_property": ["Our DFT code, r²SCAN single point with Bader charges (10 atoms, 432 k-points): 48 s on 4 vCPUs (AMD EPYC)."]}}